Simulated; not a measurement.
{"formula": "InICl2", "space_group": "C2/m", "property": "relaxed structure and formation energy", "method": {"name": "r²SCAN+rVV10", "program": "dft", "known_error": "On layered crystals in our tests, it missed measured formation enthalpies by 0.08 eV per atom and volumes by 1.9% on average. Its competing phases and elements may have used any of our builds. Put on one zero, their energies agreed within 0.13 meV per atom in nine of ten, but about one magnetic run in fifty ended in another state."}, "notes": ["A learned potential took the relaxation's first steps, and DFT finished it. No distortion of lower symmetry was looked for, except any that an order of spins or orbitals brings, so the crystal may be unstable against one.", "The values with spin–orbit coupling rest on a further run, with no atom moved. All the others leave it out.", "The hull is built from a list of measured and predicted phases of these elements, in the same method. Most of those were relaxed by a learned potential and then loosely by DFT, which in a few left the potential's cell as it was.", "The formation energy is relative to fcc In, solid I₂ and Cl₂ molecules.", "The gap of a halide in r²SCAN+rVV10 is typically 25 to 35% too narrow, by our tests.", "With spin–orbit coupling a gap in r²SCAN+rVV10 is usually too narrow, so it needn't be nearer the real one than the gap without."], "structure": {"cell": {"a": 6.423, "b": 12.177, "c": 6.425, "beta": 101.76}, "sites": [["In", "4g", 0, 0.1666, 0], ["I", "4i", 0.2229, 0, 0.2738], ["Cl", "8j", 0.2199, 0.3148, 0.2285]], "relaxed_in": "r²SCAN+rVV10", "before_relaxation": {"source": "a calculated one from the Open Quantum Materials Database", "space_group": "C2/m", "cell": {"a": 6.609, "b": 12.274, "c": 6.783, "beta": 106.75}, "sites": [["In", "4g", 0, 0.1688, 0], ["I", "4i", 0.2331, 0, 0.2699], ["Cl", "8j", 0.2418, 0.3142, 0.2226]]}}, "values": {"formation_energy_eV_per_atom": -1.177, "energy_above_hull_meV_per_atom": 2, "cohesive_energy_eV_per_atom": 2.86, "band_gap_eV": 2.8, "gap_is_direct": false, "least_direct_gap_eV": 2.9, "density_g_per_cm3": 4.22, "volume_Å3_per_atom": 30.74, "magnetic_order": "none", "formation_energy_with_spin_orbit_eV_per_atom": -1.172, "band_gap_with_spin_orbit_eV": 2.6, "least_direct_gap_with_spin_orbit_eV": 2.81, "dimensions_of_bonding": 2, "is_polar": false, "nearest_neighbours_Å": {"In–Cl": 2.55, "In–I": 2.87}, "neighbours": {"In": "4 Cl (2 at 2.55 and 2 at 2.56 Å) and 2 I at 2.87 Å [InCl₄I₂ octahedron, angles 84 to 95°]", "I": "2 In at 2.87 Å (90° apart)", "Cl": "2 In at 2.55 and 2.56 Å (96° apart)"}, "shortest_distances_of_other_pairs_Å": {"In–In": 3.8}, "lowest_mixture_of_other_formulas": [{"formula": "InCl3", "space_group": "C2/m", "share_of_atoms": 0.667, "formation_energy_eV_per_atom": -1.461, "structure_is_by_analogy": true}, {"formula": "InI3", "space_group": "C2/m", "share_of_atoms": 0.333, "formation_energy_eV_per_atom": -0.614, "structure_is_by_analogy": true}], "energy_above_that_mixture_meV_per_atom": 2}, "notes_on_the_results": {"notes": ["Through its 2 I and 4 Cl, In shares edges with 3 In.", "The strongest bonds, judged by their lengths, form layers, and the shortest contact between those is Cl–Cl at 3.78 Å.", "Another structure of this formula, one from OQMD in space group P-1, lies 7 meV per atom above the crystal.", "No moments survive from a start with parallel spins.", "The band gap is indirect, from the zone-boundary point k = (0, 1, 0) to a point near k = (0.56, 0, −0.4). The least direct gap lies at a point near k = (0.6, 0, −0.4). Here k is in the reciprocal axes of the conventional cell."]}, "run_times": {"relaxation_and_ground_state": ["The learned potential PET-MAD, first guess at the structure, which DFT may not use (8 atoms): 17 s on 4 vCPUs (Intel Xeon).", "r²SCAN+rVV10 single point, 2 runs (8 atoms): 6 s (3×3×3 k-mesh) and 19 s (36 k-points, spin-polarised) on 4 vCPUs (Intel Xeon).", "r²SCAN+rVV10 relaxation (8 atoms, 36 k-points, 9 steps): 32 s on 4 vCPUs (Intel Xeon).", "r²SCAN+rVV10 relaxation (8 atoms, 162 k-points, 5 steps): 13 s on 16 vCPUs (AMD EPYC).", "r²SCAN+rVV10 single point with band energies (8 atoms, 36 k-points, bands at 94 k-points): 9 s on 16 vCPUs (Intel Xeon).", "r²SCAN+rVV10 single point with band energies (8 atoms, 36 k-points, bands at 17 k-points): 12 s on 4 vCPUs (Intel Xeon).", "r²SCAN+rVV10+SOC single point with band energies, 2 runs (8 atoms, 3×3×3 k-mesh): 9 s (bands at 11 k-points) and 17 s (with a search for the band edges over many further k-points) on 16 vCPUs (Intel Xeon).", "Together these used 19 vCPU-minutes."]}}